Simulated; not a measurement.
{"formula": "Ca2Al2SnSi6O18(OH)2·2H2O", "space_group": "P2_1/c", "property": "spin–orbit splittings at the band edges", "method": {"name": "r²SCAN with spin–orbit coupling", "program": "dft", "known_error": "In our tests on 11 semiconductors with no atom heavier than tellurium, r²SCAN's split-off energies were typically 5% under the measured ones (in Carrier and Wei, arXiv:cond-mat/0403409), while its gaps are usually too narrow, and its spin splittings have had only one test against measurement (Sakano et al., arXiv:1205.3005)."}, "notes": ["The bands, and so the gap, were made self-consistent with spin–orbit coupling, with no atom moved.", "The crystal has an inversion, which with time reversal keeps every level twofold, so no band's spins are split.", "Coordinates of k are in the reciprocal axes of the conventional cell.", "The remaining notes are on the crystal's structure and ground state.", "The gap in r²SCAN is typically 20 to 30% too narrow, by our tests."], "values": {"r²SCAN_gap_without_the_coupling_eV": 5.24, "r²SCAN_gap_with_the_coupling_eV": 5.24, "valence_top_at": "zone-boundary point k = (0.5, 0.5, 0)", "conduction_bottom_at": "Γ", "valence_spin_splitting_meV": 0, "valence_spin_splitting_coefficient_α_eV_Å": 0, "conduction_spin_splitting_meV": 0, "conduction_spin_splitting_coefficient_α_eV_Å": 0}, "structure": {"cell": {"a": 7.468, "b": 7.732, "c": 15.802, "beta": 101.2}, "sites": [["Ca", "4e", 0.0018, 0.1867, 0.7991], ["Al", "4e", 0.3159, 0.5257, 0.2295], ["Sn", "2a", 0, 0, 0], ["H", "4e", 0.1663, 0.5268, 0.8787], ["H", "4e", 0.2113, 0.6356, 0.3591], ["H", "4e", 0.2815, 0.0135, 0.3093], ["Si", "4e", 0.2877, 0.6717, 0.0445], ["Si", "4e", 0.3088, 0.1483, 0.1663], ["Si", "4e", 0.3338, 0.216, 0.4923], ["O", "4e", 0.1415, 0.0241, 0.1241], ["O", "4e", 0.1554, 0.007, 0.3184], ["O", "4e", 0.1654, 0.6963, 0.4795], ["O", "4e", 0.162, 0.1701, 0.9459], ["O", "4e", 0.1782, 0.6068, 0.2984], ["O", "4e", 0.2288, 0.6476, 0.1369], ["O", "4e", 0.2357, 0.1875, 0.7143], ["O", "4e", 0.2701, 0.0141, 0.4931], ["O", "4e", 0.4114, 0.223, 0.0912], ["O", "4e", 0.4502, 0.0399, 0.237], ["O", "4e", 0.4964, 0.227, 0.4381]], "relaxed_in": "r²SCAN", "starting_structure": "a measured one from the Crystallography Open Database"}, "ground_state": {"method": "r²SCAN", "program": "dft", "energy_above_hull_meV_per_atom": 0, "magnetic_order": "none"}, "notes_on_the_results": {"notes": ["Without the coupling, neither edge is a threefold level that lies clear of the other bands, so no split-off energy is given."]}, "run_times": {"this_property": ["r²SCAN+SOC single point with band energies (78 atoms, 12 k-points, with a search for the band edges over many further k-points): 70 s on 16 vCPUs (AMD EPYC)."]}}